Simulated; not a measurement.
{"series": "Loss of OEt from Te(OEt)Z as a radical, in the gas", "what_changes": "the ligand Z, which stays", "about": "These values are gathered from the members' own records, and the series may have further members that aren't given here. A pair of members is compared in the methods that have both. The methods disagree on it if two put it in opposite orders, each by more than any stated margin, and it's otherwise too close to tell if one is within that margin. Signs are counted likewise. A percentage is null where the mean size is within the margin. Agreement between methods doesn't show that they're right.", "quantities": [{"quantity": "the reaction's enthalpy at 298 K, in kJ/mol", "methods_and_checks": ["Single points, in Gaussian bases, on PBE0-D3(BJ) structures, with shared vibrational and spin–orbit terms. CCSD(T) is in a triple-zeta basis, with MP2's correction to quadruple zeta. A member may never have been made. The check that follows covers only the members that are marked as within it. On 36 measured main-group bond enthalpies (nearly all to H, halogens or alkyls, and none of them to Ga or In), ωB97M-V is off by a mean of 10 kJ/mol (3.1%), and passes the marks that were set beforehand."], "members": [{"member": "TeH(OEt) (Z = H)", "note": "TeH has a degenerate ground state, whose spin–orbit lowering (about 22 kJ/mol to first order) is treated only roughly, and may be missed in part or wholly. Every method shares that error.", "ωB97M-V": 192.7, "PBE0-D3(BJ)": 186.9, "r²SCAN-D4": 182.0, "ωB97M(2)": 207.2, "CCSD(T)": 206.5}, {"member": "TeCl(OEt) (Z = Cl)", "note": "TeCl has a degenerate ground state, whose spin–orbit lowering (about 22 kJ/mol to first order) is treated only roughly, and may be missed in part or wholly. Every method shares that error.", "ωB97M-V": 211.6, "PBE0-D3(BJ)": 205.3, "r²SCAN-D4": 203.3, "ωB97M(2)": 227.8, "CCSD(T)": 226.4}, {"member": "Te(OEt)2 (Z = OEt, ethoxo)", "ωB97M-V": 229.5, "PBE0-D3(BJ)": 220.5, "r²SCAN-D4": 216.3, "ωB97M(2)": 242.9, "CCSD(T)": 243.4}], "agreement": {"margin": 4.0, "all methods": {"on_each_member's_sign": {"agree": 3, "disagree": 0}, "on_each_pair's_order": {"agree": 3, "disagree": 0}}, "PBE0-D3(BJ) against ωB97M-V": {"on_each_member's_sign": {"agree": 3, "disagree": 0}, "on_each_pair's_order": {"agree": 3, "disagree": 0}, "mean_difference": -7.03, "mean_absolute_difference_as_percent_of_the_mean_size": 3.3, "mean_absolute_difference_in_changes_between_members_as_percent_of_their_mean_size": 8.7}, "r²SCAN-D4 against ωB97M-V": {"on_each_member's_sign": {"agree": 3, "disagree": 0}, "on_each_pair's_order": {"agree": 3, "disagree": 0}, "mean_difference": -10.7, "mean_absolute_difference_as_percent_of_the_mean_size": 5.1, "mean_absolute_difference_in_changes_between_members_as_percent_of_their_mean_size": 13.3}, "ωB97M(2) against ωB97M-V": {"on_each_member's_sign": {"agree": 3, "disagree": 0}, "on_each_pair's_order": {"agree": 3, "disagree": 0}, "mean_difference": 14.7, "mean_absolute_difference_as_percent_of_the_mean_size": 7.0, "mean_absolute_difference_in_changes_between_members_as_percent_of_their_mean_size": 7.6}, "CCSD(T) against ωB97M-V": {"on_each_member's_sign": {"agree": 3, "disagree": 0}, "on_each_pair's_order": {"agree": 3, "disagree": 0}, "mean_difference": 14.2, "mean_absolute_difference_as_percent_of_the_mean_size": 6.7, "mean_absolute_difference_in_changes_between_members_as_percent_of_their_mean_size": 2.7}}}, {"quantity": "the length of the bond that breaks, in Å", "methods_and_checks": ["Relaxed in PBE0-D3(BJ), in the DFT code. On 33 measured gas-phase bond lengths, PBE0-D3(BJ) is off by a mean of 0.009 Å (0.5%), and passes the marks that were set beforehand."], "members": [{"member": "TeH(OEt) (Z = H)", "PBE0-D3(BJ)": 1.955}, {"member": "TeCl(OEt) (Z = Cl)", "PBE0-D3(BJ)": 1.931}, {"member": "Te(OEt)2 (Z = OEt, ethoxo)", "PBE0-D3(BJ)": 1.944}]}]}